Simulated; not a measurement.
{"formula": "RbKCo2Cl8", "space_group": "P-1", "property": "magnetic ground state among collinear orders", "method": {"name": "r²SCAN+U+rVV10 (U = 2.3 eV on Co)", "program": "dft", "known_error": "On oxides and halides with a U in our tests, it told rightly whether a magnet has a net moment or is an antiferromagnet in 158 of 184, missed measured ordered moments by 0.3 μB on average, and gave an order to 10 of 11 that really have none. Its competing phases and elements may have used any of our builds. Put on one zero, their energies agreed within 0.13 meV per atom in nine of ten, but about one magnetic run in fifty ended in another state."}, "notes": ["The moments are spins alone, and a site's is that within a sphere whose radius is about 0.4 of its atom's shortest bond.", "A label such as Cl3 counts that element's sites, in the structure's order.", "In our tests on five chlorides and bromides, the gap in r²SCAN with a U was up to 1.5 eV too narrow.", "With a U, an order of the d orbitals can distort a crystal far more than it really does."], "caution": "Some of these results are doubtful; see the notes after them.", "structure": {"cell": {"a": 6.529, "b": 6.611, "c": 9.754, "alpha": 90.22, "beta": 109.54, "gamma": 118.44}, "sites": [["Rb", "1a", 0, 0, 0], ["K", "1g", 0, 0.5, 0.5], ["Co", "2i", 0.491, 0.7468, 0.2265], ["Cl", "2i", 0.1151, 0.1603, 0.6923], ["Cl", "2i", 0.2699, 0.4375, 0.3037], ["Cl", "2i", 0.3185, 0.6613, 0.986], ["Cl", "2i", 0.4906, 0.052, 0.3104]], "relaxed_in": "r²SCAN+U+rVV10 (U = 2.3 eV on Co)", "starting_structure": "a calculated one from the Alexandria database"}, "values": {"magnetic_order": "antiferromagnetic", "kind_of_order_is_decided_in_this_method": true, "net_moment_μB_per_formula_unit": 0.0, "site_moments_μB": {"Co": [2.85, -2.85], "Cl3": [0.18, -0.18], "Cl2": [0.16, -0.16], "Cl4": [0.17, -0.17], "Cl1": [0.16, -0.16]}, "list_of_orders": [{"order": "the ground state's order (spins opposed in none of the Co–Co pairs at 5.55 Å, all at 5.68 Å, half at 6.23 Å and none at 6.26 Å)", "energy_meV_per_magnetic_atom": -4.5}, {"order": "spins opposed in none of the Co–Co pairs at 5.55 Å, all at 5.68 Å, half at 6.23 Å and all at 6.26 Å", "energy_meV_per_magnetic_atom": -4.1}, {"order": "spins opposed in all of the Co–Co pairs at 5.55 Å, none at 5.68 Å, half at 6.23 Å and none at 6.26 Å", "energy_meV_per_magnetic_atom": -3.7}, {"order": "spins opposed in all of the Co–Co pairs at 5.55 Å, none at 5.68 Å, half at 6.23 Å and all at 6.26 Å", "energy_meV_per_magnetic_atom": -3.5}, {"order": "parallel spins", "energy_meV_per_magnetic_atom": 0}]}, "ground_state": {"method": "r²SCAN+U+rVV10", "program": "dft", "energy_above_hull_meV_per_atom": 84}, "notes_on_the_results": {"notes": ["By their coarse meshes of k-points, the list's energies can be several meV off.", "The crystal's relaxation began in space group R-3 with 12 atoms in the primitive cell, and didn't keep that symmetry.", "Spins are parallel out to 5.55 Å, and opposed in all of the Co–Co pairs at 5.68 Å and in half at 6.23 Å. The spins form alternating (100) layers, 5.3 Å apart.", "This is the lowest state found from 17 collinear starts. The list's distances and energies, per Co, are from rougher runs with fewer k-points, on the structure relaxed from parallel spins. With the full k-points, and relaxed only where that promised a gain, this state lies 4.4 meV per Co below parallel spins. Relaxing this order promised next to no gain, so its structure is the one to which the parallel start relaxed. The list leaves out further states, from −3.2 up.", "The electrons with a U may settle in several states, and this is the lowest that a search found in this cell. The orbitals with a U have less symmetry than the starting structure, and the atoms were free to follow. A run that starts from free atoms' orbitals, with high parallel spins, ends instead in a metal. That lies 54 meV per atom above the lowest state that a search of the orbitals finds, with both on a starting guess that a learned potential had relaxed and DFT hadn't."]}}